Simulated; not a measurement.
{"formula": "Rb2NaScI6", "space_group": "Fm-3m", "property": "effective masses", "method": {"name": "r²SCAN+rVV10 without spin–orbit coupling or phonons, as the bare bands' conductivity masses, averaged over each edge's carriers at 300 K", "program": "The DFT code and BoltzTraP2 26.3.1", "known_error": "In our tests against HSE06 with spin–orbit coupling, r²SCAN's mean masses were 8% off for the electrons of 12 semiconductors and 13% off for the holes of nine, which were mostly too light."}, "notes": ["The distance to the next band is the least at one k-point, among the states within 0.1 eV of the edge.", "Spin–orbit coupling on its heavy atoms can change the masses markedly.", "Spin–orbit coupling splits a degenerate valence top, and in our tests on nine cubic crystals made the holes' density-of-states mass 1.8 times lighter.", "The remaining notes are on the crystal's structure and ground state.", "The gap of a halide in r²SCAN+rVV10 is typically 25 to 35% too narrow, by our tests.", "With spin–orbit coupling a gap in r²SCAN+rVV10 is usually too narrow, so it needn't be nearer the real one than the gap without."], "structure": {"cell": {"a": 11.816}, "sites": [["Rb", "8c", 0.25, 0.25, 0.25], ["Na", "4a", 0, 0, 0], ["Sc", "4b", 0.5, 0.5, 0.5], ["I", "24e", 0.2578, 0, 0]], "relaxed_in": "r²SCAN+rVV10", "starting_structure": "a calculated one from the Materials Project"}, "values": {"electron_mass_mₑ": 2.4, "electron_density_of_states_mass_mₑ": 9.0, "effective_density_of_conduction_states_at_300_K_per_cm3": 6.8e+20, "conduction_bottom_at": "X", "distance_to_the_next_conduction_band_eV": 0.0, "hole_mass_mₑ": 1.2, "hole_density_of_states_mass_mₑ": 4.9, "effective_density_of_valence_states_at_300_K_per_cm3": 2.8e+20, "valence_top_at": "Γ", "distance_to_the_next_valence_band_eV": 0.0}, "ground_state": {"method": "r²SCAN+rVV10", "program": "dft", "energy_above_hull_meV_per_atom": 37, "magnetic_order": "none"}, "notes_on_the_results": {"notes": ["The conduction band comes within 0.02 eV of its bottom at Γ too.", "Three bands meet at the valence top, to within 5 meV."]}, "run_times": {"this_property": ["r²SCAN+rVV10 single point with band energies, 3 runs (10 atoms, 3×3×3 k-mesh): from 13 s (bands at 2 k-points) to 23 s (bands at 23 k-points) on 4 vCPUs (Intel Xeon), summing to 52 s.", "r²SCAN+rVV10 single point with band energies, 4 runs (10 atoms, 3×3×3 k-mesh): from 9 s (bands at 57 k-points) to 25 s (bands at 320 k-points) on 16 vCPUs, summing to 60 s.", "BoltzTraP2, band interpolation and Boltzmann transport (10 atoms, 9 bands, 219 irreducible k-points): 9 s on 4 vCPUs (AMD EPYC).", "Together these used 20 vCPU-minutes."]}}